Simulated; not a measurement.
{"series": "Guests put into the same voids of amorphous Ti₄₂C₁₇N₄₁, in which only the guest changes", "guest": "Y", "host": "amorphous Ti₄₂C₁₇N₄₁", "what": "One extra Y atom, put in turn into each cell's roomiest void and the roomiest that lies 4.5 Å or more from that, and the lowest way that was found out of the place in which it comes to rest. That can be the site of a host atom, which it has pushed away. These are single hops, often uphill or with neighbours moving too, and not a path across the film.", "method": "Plane-wave PAW DFT in our DFT code, in neutral cells at the host's own lattice, with a Gaussian smearing of 0.1 eV and no vibrational terms. r²SCAN relaxed the atoms to about 0.025 eV/Å, and ran climbing-image elastic bands to 0.06, at the one k-point (¼, ¼, ¼) and without the program's default test that a top has only one unstable direction. Its energies are single points with a search for lower electronic states, on a shifted 2×2×2 mesh, with a smooth cutoff centred on 510 eV, and are extrapolated to no smearing. PBEsol and RPBE have the same structures, scaled to the host's volume in that functional, with no relaxation or search of their own, so a very low barrier can come out negative. They start from r²SCAN's state, or for a foreign guest from V to Ni afresh, with a moment on it.", "search": "The learned potential PET-MAD-S 1.6 let the guest fall, up to six times, to any lower state that it found within 2 Å or behind a barrier under 0.3 eV. It then pulled it in up to 16 directions until it rested in a well 2 Å or more away, and relaxed up to six of those paths. r²SCAN ran up to four of the lowest. From r²SCAN's start, another learned potential then made bands to up to 32 points around the guest, and r²SCAN ran up to three of the lowest. Where r²SCAN met a lower start, both searches proposed again from there, for up to six rounds in all. r²SCAN's lowest band from the last start that moves the guest 1.8 Å or more is given, with any that ends in a well preferred.", "definitions": "The solution energy is the cell's with the guest, less the host's and that of an atom of the guest's element. Where the host relaxed to a lower state once the guest was taken out, that state is the reference (host_settled_by_eV). The barrier is the path's top over its start, and the top over the element is the sum of those two. Any settling of the glass along the path counts in its top and end. An element's reference is its crystal, relaxed in each functional: hexagonal close-packed Y (μB an atom: 0.7 in r²SCAN, though the real metal is no magnet). A rate is (kT/h) exp(−barrier/kT), with that prefactor assumed, for a guest that is already at the start. It ignores the hop back, and so is no rate of diffusion. Neighbours lie within 0.45 Å of the sum of the two covalent radii. Charges and volumes are Bader's, and are null where the program warned of unstable basins at or beside the guest, and for Be, whose charges proved erratic. Moments are Hirshfeld's, and in a host that is otherwise no magnet a small one on the cell alone may be an artefact. atoms_near lists those within 3.6 Å of the guest, by their x, y and z from it in Å. band is at the one k-point, and gives each image's distance of the guest from its start in Å, and its energy in eV. Of the other bands, an unfinished one was usually stopped as too high, so its top is no saddle, and one to no well ends under 0.05 eV below its top. band's_warnings are the program's own codes. estimated_change_at_a_relaxed_volume_eV comes from the pressures and the bulk modulus, and isn't included in any value.", "lab_check": "This missed its check. It rests on three loose measurements of Cu's activation energy, with a mark of 25% on average. The last probably includes the energy of solution, and our mean top over the element is 58% under it. We found no value that we could use for amorphous Ta–N, Ta–Si–N, Ti–Si–N, W–N or a carbide. In 32 scored cases in metallic glasses the same barrier was on average 53% off, and too low in all. So these single hops' barriers and rates shouldn't be taken for those of long-range diffusion. No solution energy was checked.", "known_errors": "Sites differ, so in nitrides and carbides a case's mean solution energy has a standard error of about 0.24 eV (34% of its typical size), and its mean barrier one of 0.23 eV (18%). In other hosts those are 0.16 eV (26%) and 0.18 eV (16%). A missed path leaves a barrier too high, and a missed site leaves a solution energy too high and usually its barrier too low. A settling of the glass that no run exposed counts as binding, and leaves a solution energy too low. The later rounds of the search lowered the first round's top by over 0.1 eV in 161 of 791 voids. In 5% of hops the motion across the top is chiefly the host's, so the barrier of the guest's own step may differ. In 15 cases, a search twice as hard from another seed moved 90 solution energies by a mean of 0.24 eV (31% of their mean size): 22 down and 14 up by over 0.1 eV, and at worst by 2.0. It moved 88 barriers by a mean of 0.29 eV (22% of their mean size): 22 down and 24 up by over 0.1 eV, and at worst by 2.5. It moved those 15 cases' mean barriers by a mean of 0.16 eV (12% of their mean size). Going from the one k-point to the mesh moved 1309 barriers of voids and vacancies by a mean of 0.05 eV (5% of their mean size), and a 3×3×3 mesh then moved 16 voids' barriers by a mean of 0.02 eV (1% of their mean size). VASP's r²SCAN, on the same structures, differed from 23 barriers by a mean of 0.005 eV (0.5% of their mean size). The test of a top's order left 13 voids' barriers unchanged, 12 of them in metallic glasses. Three more, in trial cells of nitrides, gave no comparison, as the repeat found a lower start. No larger cell was tried.", "the_host": {"cells": "3 periodic cells with no surface, chosen from four or five for a low energy and no strong Bragg peak, though so small a cell can be partly ordered or demixed. Learned potentials quenched them from the melt (NEP89, under 1 GPa, at about 100 K/ps; PET-MAD-S 1.6 at about 800 K/ps), with springs to keep hot anions from pairing. The learned PET-MAD-S 1.6 annealed each briefly and kept whichever of 380 or more local disturbances, swaps of unlike atoms among them, lowered it, and r²SCAN relaxed it to about zero stress. Such a glass can still settle further, and a deposited film can be more porous, less pure or crystalline.", "atoms_in_a_cell": {"C": 20, "N": 50, "Ti": 50}, "in_r²SCAN_without_spin": {"density_g_cm3": 4.28, "one_cell's_rough_bulk_modulus_GPa": 150, "states_at_the_Fermi_level_per_eV_and_atom": 0.25, "mean_Bader_charges_e": {"C": -0.75, "N": -1.59, "Ti": 1.89}}}, "over_the_voids": {"solution_energy_eV": {"count": 6, "mean": {"r²SCAN": -2.91, "PBEsol": -3.45, "RPBE": -2.46}, "r²SCAN's_range": [-4.43, -1.77], "r²SCAN's_standard_error": 0.45, "methods'_agreement_beyond_0.05_eV": {"on_each_member's_sign": {"agree": 6, "disagree": 0}, "on_each_pair's_order": {"agree": 15, "disagree": 0}}}, "barrier_eV": {"count": 6, "mean": {"r²SCAN": 1.97, "PBEsol": 1.96, "RPBE": 1.65}, "r²SCAN's_range": [0.58, 3.35], "r²SCAN's_standard_error": 0.47, "methods'_agreement_beyond_0.05_eV": {"on_each_member's_sign": {"agree": 6, "disagree": 0}, "on_each_pair's_order": {"agree": 15, "disagree": 0}}}, "top_over_the_element_eV": {"count": 6, "mean": {"r²SCAN": -0.94, "PBEsol": -1.49, "RPBE": -0.82}, "r²SCAN's_range": [-1.43, -0.36], "r²SCAN's_standard_error": 0.16, "methods'_agreement_beyond_0.05_eV": {"on_each_member's_sign": {"agree": 6, "disagree": 0}, "on_each_pair's_order": {"agree": 11, "disagree": 2, "too_close_to_tell": 2}}}}, "voids": [{"cell": 1, "took_the_site_of_a_host_atom": "Ti", "solution_energy_eV": {"r²SCAN": -3.8, "PBEsol": -4.28, "RPBE": -3.3}, "barrier_eV": {"r²SCAN": 2.88, "PBEsol": 2.77, "RPBE": 2.49}, "top_over_the_element_eV": {"r²SCAN": -0.92, "PBEsol": -1.51, "RPBE": -0.82}, "end_over_start_eV": {"r²SCAN": 2.02, "PBEsol": 2.03, "RPBE": 1.9}, "log10_of_the_hop's_rate_per_s": {"100 °C": {"r²SCAN": -26.0, "PBEsol": -24.5, "RPBE": -20.7, "spread": 5.3}, "400 °C": {"r²SCAN": -8.4, "PBEsol": -7.6, "RPBE": -5.5, "spread": 2.9}}, "in_r²SCAN": {"start's_distance_from_the_void_Å": 2.2, "at_the_start": {"neighbours": {"C": {"count": 1, "shortest_Å": 2.56, "mean_Å": 2.56}, "N": {"count": 5, "shortest_Å": 2.27, "mean_Å": 2.38}, "Ti": {"count": 9, "shortest_Å": 3.15, "mean_Å": 3.44}}, "charge_e": 2.02, "volume_Å³": 14.8, "moment_μB": 0.0, "atoms_near": "N -0.52 -2.11 -0.66; N 1.37 -0.30 -1.85; N -1.62 0.25 -1.68; N 0.34 -0.63 2.24; C -1.86 1.58 0.78; N -0.91 1.90 1.51; Ti -3.12 0.37 -0.27; Ti 0.37 1.21 2.90; Ti -0.28 0.07 -3.16; Ti 1.02 -2.30 -2.04; Ti -2.09 -1.69 -1.86; Ti 3.18 -0.71 -0.96; N 3.28 1.04 0.12"}, "host_atoms_displaced_over_1_Å_at_the_start": {"Ti": 2}, "rise_in_the_cell's_pressure_on_insertion_GPa": 1.8, "estimated_change_at_a_relaxed_volume_eV": {"solution_energy": -0.08, "barrier": -0.23}, "at_the_top": {"neighbours": {"C": {"count": 1, "shortest_Å": 2.47, "mean_Å": 2.47}, "N": {"count": 5, "shortest_Å": 2.12, "mean_Å": 2.34}, "Ti": {"count": 11, "shortest_Å": 2.77, "mean_Å": 3.44}}, "charge_e": 1.91, "volume_Å³": 14.4, "moment_μB": 0.0, "atoms_near": "N -1.48 -0.39 -1.47; N -0.46 1.16 1.85; N -0.04 -2.33 -0.07; N 1.62 -0.71 -1.65; C -0.43 -2.13 1.18; N 2.05 -0.97 1.25; Ti 0.98 0.10 2.59; Ti 0.02 -0.41 -2.94; Ti 2.33 1.19 -1.74; Ti -1.72 -2.27 -1.36; Ti 3.12 -1.16 -0.26; N 0.61 1.56 -2.89; Ti 1.19 -2.68 -1.67"}, "moving_most_across_the_top": "Ti, 2.8 Å from the guest", "at_the_end": {"neighbours": {"C": {"count": 1, "shortest_Å": 2.39, "mean_Å": 2.39}, "N": {"count": 6, "shortest_Å": 2.26, "mean_Å": 2.49}, "Ti": {"count": 11, "shortest_Å": 3.06, "mean_Å": 3.43}}, "charge_e": 1.98, "volume_Å³": 14.3, "moment_μB": 0.0}, "jump_Å": 2.63, "neighbours_left_behind": 8, "other_atoms_that_moved_over_1_Å": ["Ti 1.5", "Ti 1.2"], "band": [[0.0, 0.0], [0.3, 0.3], [0.9, 1.63], [1.6, 2.73], [2.0, 2.83], [2.2, 2.87], [2.4, 2.72], [2.6, 2.36], [2.6, 2.1], [2.6, 2.07], [2.6, 2.06]], "other_bands'_tops_eV": ["4.38 (unfinished)"], "moved_with_spin": false, "rise_in_the_cell's_pressure_from_start_to_top_GPa": 1.67}}, {"cell": 1, "doubts": ["Some of these results are doubtful; see the notes after them."], "solution_energy_eV": {"r²SCAN": -4.43, "PBEsol": -5.13, "RPBE": -4.09}, "barrier_eV": {"r²SCAN": 3.35, "PBEsol": 3.43, "RPBE": 2.86}, "top_over_the_element_eV": {"r²SCAN": -1.08, "PBEsol": -1.69, "RPBE": -1.23}, "end_over_start_eV": {"r²SCAN": 2.27, "PBEsol": 2.34, "RPBE": 1.88}, "log10_of_the_hop's_rate_per_s": {"100 °C": {"r²SCAN": -32.4, "PBEsol": -33.5, "RPBE": -25.8, "spread": 7.7}, "400 °C": {"r²SCAN": -12.0, "PBEsol": -12.6, "RPBE": -8.3, "spread": 4.3}}, "in_r²SCAN": {"start's_distance_from_the_void_Å": 1.6, "at_the_start": {"neighbours": {"C": {"count": 1, "shortest_Å": 2.41, "mean_Å": 2.41}, "N": {"count": 4, "shortest_Å": 2.18, "mean_Å": 2.3}, "Ti": {"count": 11, "shortest_Å": 3.08, "mean_Å": 3.47}}, "charge_e": 2.03, "volume_Å³": 13.5, "moment_μB": 0.0, "atoms_near": "N -1.98 0.18 -0.90; N -0.97 -0.14 2.11; N 1.17 1.78 0.96; N 0.86 -2.02 0.83; C 1.92 -0.25 -1.43; Ti -0.27 1.89 2.41; Ti 2.41 1.81 -0.68; N 0.63 2.35 -1.93; Ti 2.47 -1.89 -0.32; Ti -0.22 -1.97 2.55; N -1.92 2.39 1.13; C -0.30 1.79 -2.72; C 1.93 -1.03 -2.54; Ti -2.82 -0.76 1.72; Ti -3.03 1.72 -0.29; Ti -1.92 0.55 -2.89; N -0.69 -3.27 -1.27"}, "host_atoms_displaced_over_1_Å_at_the_start": {"C": 3, "N": 2, "Ti": 2}, "rise_in_the_cell's_pressure_on_insertion_GPa": 1.77, "estimated_change_at_a_relaxed_volume_eV": {"solution_energy": -0.08, "barrier": -0.42}, "at_the_top": {"neighbours": {"C": {"count": 3, "shortest_Å": 2.25, "mean_Å": 2.55}, "N": {"count": 5, "shortest_Å": 2.25, "mean_Å": 2.37}, "Ti": {"count": 7, "shortest_Å": 2.95, "mean_Å": 3.12}}, "charge_e": 1.93, "volume_Å³": 12.4, "moment_μB": 0.0, "atoms_near": "N -1.15 0.07 1.93; C 1.19 -0.81 -1.73; N 1.78 0.30 -1.49; N -0.84 -2.16 -0.57; N 0.72 2.28 0.40; N 1.92 -0.45 1.48; C -2.03 0.96 -1.32; C -1.47 0.30 -2.36; Ti -2.81 -0.15 0.90; Ti -0.45 -1.81 -2.41; Ti -0.66 2.33 1.89; Ti 0.52 -0.61 2.99; Ti 2.04 2.20 -1.01; Ti 3.21 -0.53 -0.10; Ti 2.22 1.65 1.77"}, "moving_most_across_the_top": "C, 2.3 Å from the guest", "at_the_end": {"neighbours": {"C": {"count": 3, "shortest_Å": 2.26, "mean_Å": 2.54}, "N": {"count": 5, "shortest_Å": 2.26, "mean_Å": 2.37}, "Ti": {"count": 8, "shortest_Å": 2.95, "mean_Å": 3.22}}, "charge_e": 1.92, "volume_Å³": 12.3, "moment_μB": 0.0}, "jump_Å": 2.5, "neighbours_left_behind": 9, "other_atoms_that_moved_over_1_Å": ["C 1.4"], "band": [[0.0, 0.0], [0.1, 0.29], [0.1, 0.48], [0.3, 0.49], [0.9, 0.88], [1.5, 1.37], [2.0, 1.59], [2.4, 2.14], [2.5, 3.43], [2.5, 2.82], [2.5, 2.29]], "other_bands'_tops_eV": ["4.31 (unfinished)"], "moved_with_spin": false, "rise_in_the_cell's_pressure_from_start_to_top_GPa": 2.58}, "notes_on_the_results": {"doubts": ["The motion across the top is chiefly that of other atoms, so the barrier of the hopping atom's own step may differ."]}}, {"cell": 2, "solution_energy_eV": {"r²SCAN": -2.13, "PBEsol": -2.61, "RPBE": -1.63}, "barrier_eV": {"r²SCAN": 0.91, "PBEsol": 0.75, "RPBE": 0.75}, "top_over_the_element_eV": {"r²SCAN": -1.22, "PBEsol": -1.86, "RPBE": -0.89}, "end_over_start_eV": {"r²SCAN": 0.24, "PBEsol": 0.19, "RPBE": 0.09}, "log10_of_the_hop's_rate_per_s": {"100 °C": {"r²SCAN": 0.6, "PBEsol": 2.7, "RPBE": 2.8, "spread": 2.2}, "400 °C": {"r²SCAN": 6.3, "PBEsol": 7.5, "RPBE": 7.5, "spread": 1.2}}, "in_r²SCAN": {"start's_distance_from_the_void_Å": 0.2, "at_the_start": {"neighbours": {"C": {"count": 1, "shortest_Å": 2.9, "mean_Å": 2.9}, "N": {"count": 7, "shortest_Å": 2.33, "mean_Å": 2.49}, "Ti": {"count": 11, "shortest_Å": 2.9, "mean_Å": 3.27}}, "charge_e": 1.91, "volume_Å³": 13.1, "moment_μB": 0.0, "atoms_near": "N -0.47 1.35 1.84; N -1.05 1.99 -0.65; N 1.47 -0.95 -1.59; N -1.69 -1.39 1.06; N 1.82 1.61 -0.31; N -1.48 -0.28 -2.30; N 2.28 -0.17 1.54; Ti 0.34 2.81 0.63; C -2.77 -0.70 0.49; Ti -2.65 0.70 -1.11; Ti 0.08 -0.92 -2.97; Ti -1.95 0.08 2.45; Ti 3.13 -0.36 -0.23; Ti 1.14 0.75 2.88; Ti 1.27 -2.84 -0.79; C 1.77 2.43 -1.42; Ti -0.28 2.41 -2.50; Ti -0.68 -2.63 2.30"}, "host_atoms_displaced_over_1_Å_at_the_start": {}, "rise_in_the_cell's_pressure_on_insertion_GPa": 0.74, "estimated_change_at_a_relaxed_volume_eV": {"solution_energy": -0.02, "barrier": 0.0}, "at_the_top": {"neighbours": {"C": {"count": 1, "shortest_Å": 3.08, "mean_Å": 3.08}, "N": {"count": 6, "shortest_Å": 2.27, "mean_Å": 2.49}, "Ti": {"count": 11, "shortest_Å": 2.97, "mean_Å": 3.36}}, "charge_e": 1.98, "volume_Å³": 13.9, "moment_μB": 0.0, "atoms_near": "N -1.28 0.50 -1.81; N -1.98 -0.97 0.98; N 2.01 0.23 1.45; N 1.53 1.90 -0.51; N -0.76 1.70 1.65; N 1.46 -0.75 -2.23; Ti 2.95 0.15 -0.37; C 2.49 -1.80 -0.18; Ti -0.24 -0.28 -3.07; Ti 0.86 1.15 2.75; C -3.09 -0.30 0.43; N -1.39 2.75 -0.75; Ti 0.03 3.18 0.49; Ti 1.84 -1.71 2.01; Ti -2.83 1.26 -1.03; Ti -2.23 0.48 2.35; Ti -0.98 -2.26 2.26; N 0.53 -3.07 1.33; C 1.52 2.79 -1.56"}, "moving_most_across_the_top": "N, 2.8 Å from the guest", "at_the_end": {"neighbours": {"C": {"count": 1, "shortest_Å": 2.66, "mean_Å": 2.66}, "N": {"count": 6, "shortest_Å": 2.26, "mean_Å": 2.45}, "Ti": {"count": 10, "shortest_Å": 2.96, "mean_Å": 3.29}}, "charge_e": 1.98, "volume_Å³": 13.6, "moment_μB": 0.0}, "jump_Å": 2.61, "neighbours_left_behind": 12, "other_atoms_that_moved_over_1_Å": ["Ti 1.9", "N 1.3"], "band": [[0.0, 0.0], [0.1, 0.16], [0.1, 0.45], [0.2, 0.38], [0.1, 0.57], [0.6, 0.91], [0.7, 0.59], [1.0, 0.58], [2.1, 0.59], [2.4, 0.68], [2.6, 0.27]], "other_bands'_tops_eV": ["1.87", "3.03 (unfinished)", "3.76 (unfinished)"], "moved_with_spin": false, "rise_in_the_cell's_pressure_from_start_to_top_GPa": 0.02}}, {"cell": 2, "solution_energy_eV": {"r²SCAN": -2.0, "PBEsol": -2.5, "RPBE": -1.51}, "barrier_eV": {"r²SCAN": 0.58, "PBEsol": 0.57, "RPBE": 0.6}, "top_over_the_element_eV": {"r²SCAN": -1.43, "PBEsol": -1.93, "RPBE": -0.91}, "end_over_start_eV": {"r²SCAN": -1.03, "PBEsol": -0.69, "RPBE": -0.97}, "log10_of_the_hop's_rate_per_s": {"100 °C": {"r²SCAN": 5.1, "PBEsol": 5.2, "RPBE": 4.8, "spread": 0.4}, "400 °C": {"r²SCAN": 8.8, "PBEsol": 8.9, "RPBE": 8.7, "spread": 0.2}}, "in_r²SCAN": {"start's_distance_from_the_void_Å": 0.4, "at_the_start": {"neighbours": {"C": {"count": 1, "shortest_Å": 3.09, "mean_Å": 3.09}, "N": {"count": 6, "shortest_Å": 2.26, "mean_Å": 2.48}, "Ti": {"count": 10, "shortest_Å": 2.86, "mean_Å": 3.22}}, "charge_e": 1.91, "volume_Å³": 13.1, "moment_μB": 0.0, "atoms_near": "N -1.57 1.10 -1.20; N 1.45 1.25 -1.30; N 1.00 1.78 1.47; N -1.55 0.03 2.00; N 0.09 -1.37 -2.14; N 1.39 -0.80 2.18; Ti 2.69 0.42 0.89; Ti 0.26 0.81 2.96; Ti -2.85 -0.98 0.67; C -0.07 -2.97 0.84; Ti 2.02 -0.46 -2.33; C 2.73 -1.48 -0.38; Ti -1.12 -2.74 -1.04; Ti -0.51 -1.74 2.59; C -2.60 1.74 -0.49; N -2.62 -1.31 -1.27; Ti -1.55 -0.40 -2.78; Ti 1.19 3.00 -0.27; C -1.50 -2.72 0.97; Ti 1.92 -2.60 1.31"}, "host_atoms_displaced_over_1_Å_at_the_start": {}, "rise_in_the_cell's_pressure_on_insertion_GPa": 0.61, "estimated_change_at_a_relaxed_volume_eV": {"solution_energy": -0.01, "barrier": 0.0}, "at_the_top": {"neighbours": {"C": {"count": 2, "shortest_Å": 2.52, "mean_Å": 2.71}, "N": {"count": 4, "shortest_Å": 2.17, "mean_Å": 2.29}, "Ti": {"count": 10, "shortest_Å": 2.86, "mean_Å": 3.43}}, "charge_e": 1.92, "volume_Å³": 14.4, "moment_μB": 0.0, "cell's_moment_μB": 0.3, "atoms_near": "N -1.16 -0.01 -1.83; N 1.67 0.80 1.31; N -1.17 -1.12 1.65; N 1.87 0.11 -1.51; C -2.19 0.63 -1.08; Ti 1.96 1.98 -0.63; C -1.85 2.03 -0.90; Ti 0.95 -0.37 2.89; Ti -2.26 -2.21 0.23; Ti 3.07 -0.70 0.42; N -3.19 -0.15 -0.50; N 1.96 -1.94 1.78; Ti -1.97 0.67 2.69; Ti 0.06 -2.77 2.13; N 0.31 2.34 -2.58; N -1.96 -2.44 -1.70"}, "moving_most_across_the_top": "the guest", "at_the_end": {"neighbours": {"C": {"count": 3, "shortest_Å": 2.53, "mean_Å": 2.7}, "N": {"count": 5, "shortest_Å": 2.31, "mean_Å": 2.39}, "Ti": {"count": 10, "shortest_Å": 3.04, "mean_Å": 3.33}}, "charge_e": 1.95, "volume_Å³": 13.2, "moment_μB": 0.0}, "jump_Å": 4.0, "neighbours_left_behind": 14, "other_atoms_that_moved_over_1_Å": ["Ti 1.0"], "band": [[0.0, 0.0], [0.3, 0.14], [0.7, 0.36], [1.3, 0.52], [1.9, 0.37], [2.4, 0.33], [2.7, 0.36], [2.9, 0.19], [3.4, -0.25], [3.8, -0.83], [4.0, -1.01]], "other_bands'_tops_eV": ["0.52", "0.52", "1.13"], "moved_with_spin": false, "rise_in_the_cell's_pressure_from_start_to_top_GPa": 0.02}}, {"cell": 3, "doubts": ["Some of these results are doubtful; see the notes after them."], "solution_energy_eV": {"r²SCAN": -1.77, "PBEsol": -2.26, "RPBE": -1.42}, "barrier_eV": {"r²SCAN": 1.41, "PBEsol": 1.57, "RPBE": 1.17}, "top_over_the_element_eV": {"r²SCAN": -0.36, "PBEsol": -0.69, "RPBE": -0.26}, "end_over_start_eV": {"r²SCAN": 0.48, "PBEsol": 0.44, "RPBE": 0.14}, "log10_of_the_hop's_rate_per_s": {"100 °C": {"r²SCAN": -6.2, "PBEsol": -8.3, "RPBE": -2.9, "spread": 5.4}, "400 °C": {"r²SCAN": 2.6, "PBEsol": 1.4, "RPBE": 4.4, "spread": 3.0}}, "in_r²SCAN": {"start's_distance_from_the_void_Å": 1.0, "at_the_start": {"neighbours": {"C": {"count": 1, "shortest_Å": 2.65, "mean_Å": 2.65}, "N": {"count": 5, "shortest_Å": 2.18, "mean_Å": 2.38}, "Ti": {"count": 10, "shortest_Å": 2.96, "mean_Å": 3.32}}, "charge_e": 1.9, "volume_Å³": 14.0, "moment_μB": 0.0, "atoms_near": "N -0.08 -2.00 -0.87; N -0.31 -1.10 1.98; N 1.95 0.22 -1.35; N -1.92 0.98 1.07; N 0.25 2.44 -1.02; C 2.61 0.42 -0.20; Ti -0.60 0.92 2.75; Ti 1.66 -1.70 -1.87; Ti -1.30 2.75 0.21; Ti 0.24 -3.03 0.79; Ti 1.02 1.38 -2.77; Ti -3.19 0.62 -0.37; N -0.22 2.75 1.92; N -0.14 -0.05 -3.38; N -2.91 -0.54 -1.83; Ti 2.22 2.69 -0.55; Ti -1.57 -1.34 -2.92"}, "host_atoms_displaced_over_1_Å_at_the_start": {"Ti": 1}, "rise_in_the_cell's_pressure_on_insertion_GPa": 1.76, "estimated_change_at_a_relaxed_volume_eV": {"solution_energy": -0.08, "barrier": -0.17}, "at_the_top": {"neighbours": {"N": {"count": 6, "shortest_Å": 2.13, "mean_Å": 2.4}, "Ti": {"count": 12, "shortest_Å": 2.85, "mean_Å": 3.42}}, "charge_e": 1.98, "volume_Å³": 13.5, "moment_μB": 0.0, "atoms_near": "N 1.57 -1.32 -0.56; N -1.70 -1.16 0.85; N 0.74 -0.08 2.22; N -1.50 0.65 -1.74; N -0.67 2.08 1.01; Ti -1.97 2.01 -0.44; N -0.81 -1.87 -2.11; Ti -0.64 -1.33 2.58; Ti -0.27 -0.21 -3.08; Ti 1.79 -2.54 0.86; Ti 0.67 1.95 2.61; N 0.11 -2.94 1.72; Ti 0.92 -2.66 -2.04; Ti -2.68 -1.34 -1.77; Ti 3.04 -0.64 -1.62"}, "moving_most_across_the_top": "N, 6.4 Å from the guest", "at_the_end": {"neighbours": {"N": {"count": 7, "shortest_Å": 2.18, "mean_Å": 2.44}, "Ti": {"count": 10, "shortest_Å": 2.91, "mean_Å": 3.28}}, "charge_e": 1.99, "volume_Å³": 13.0, "moment_μB": 0.0}, "jump_Å": 2.31, "neighbours_left_behind": 8, "other_atoms_that_moved_over_1_Å": ["N 1.6", "N 1.3", "N 1.3"], "band": [[0.0, 0.0], [0.0, 0.4], [0.1, 0.45], [0.8, 0.77], [1.6, 0.89], [1.7, 1.3], [1.9, 1.03], [2.2, 1.17], [2.3, 0.48]], "other_bands'_tops_eV": ["1.85"], "moved_with_spin": false, "rise_in_the_cell's_pressure_from_start_to_top_GPa": 1.37}, "notes_on_the_results": {"doubts": ["The motion across the top is chiefly that of other atoms, so the barrier of the hopping atom's own step may differ."]}}, {"cell": 3, "took_the_site_of_a_host_atom": "Ti", "solution_energy_eV": {"r²SCAN": -3.33, "PBEsol": -3.93, "RPBE": -2.81}, "barrier_eV": {"r²SCAN": 2.72, "PBEsol": 2.66, "RPBE": 2.02}, "top_over_the_element_eV": {"r²SCAN": -0.62, "PBEsol": -1.27, "RPBE": -0.8}, "end_over_start_eV": {"r²SCAN": 2.11, "PBEsol": 2.09, "RPBE": 1.56}, "log10_of_the_hop's_rate_per_s": {"100 °C": {"r²SCAN": -23.8, "PBEsol": -23.0, "RPBE": -14.3, "spread": 9.5}, "400 °C": {"r²SCAN": -7.2, "PBEsol": -6.8, "RPBE": -1.9, "spread": 5.3}}, "in_r²SCAN": {"start's_distance_from_the_void_Å": 3.0, "at_the_start": {"neighbours": {"C": {"count": 1, "shortest_Å": 2.59, "mean_Å": 2.59}, "N": {"count": 6, "shortest_Å": 2.29, "mean_Å": 2.54}, "Ti": {"count": 11, "shortest_Å": 2.87, "mean_Å": 3.57}}, "charge_e": 2.06, "volume_Å³": 14.1, "moment_μB": 0.0, "atoms_near": "N 0.30 -0.31 2.25; N -0.78 0.80 -2.14; N -1.84 -1.39 -0.79; N 1.27 -1.21 -1.73; C -1.61 1.98 0.45; N 1.96 1.48 -0.88; Ti -0.44 -1.11 -2.60; N -2.20 1.39 1.52; C -0.66 0.04 3.14; N 2.47 -1.83 1.07; Ti 0.60 1.95 -2.61; Ti 2.68 0.03 -2.10; Ti -1.75 -2.97 0.39; Ti -2.58 1.58 -1.74; Ti 2.22 -0.66 2.66; N 0.15 -3.35 1.23"}, "host_atoms_displaced_over_1_Å_at_the_start": {"Ti": 5}, "rise_in_the_cell's_pressure_on_insertion_GPa": 0.07, "estimated_change_at_a_relaxed_volume_eV": {"solution_energy": 0.0, "barrier": -0.55}, "at_the_top": {"neighbours": {"N": {"count": 5, "shortest_Å": 2.11, "mean_Å": 2.26}, "Ti": {"count": 9, "shortest_Å": 2.73, "mean_Å": 3.32}}, "charge_e": 1.99, "volume_Å³": 13.5, "moment_μB": 0.0, "atoms_near": "N -2.04 -0.35 -0.41; N 1.42 -0.16 -1.74; N 1.90 0.57 1.08; N 0.76 -2.16 0.34; N -0.35 2.30 0.42; Ti 2.49 -1.11 -0.20; Ti -1.64 2.32 -1.01; Ti 1.14 2.18 1.92; N -1.39 1.26 -2.55; N -0.76 -1.40 -2.77; Ti -1.00 -3.10 0.30; Ti -2.40 -0.46 -2.31; Ti 0.19 0.50 -3.42; Ti -3.50 0.45 0.35; C -2.38 0.74 2.55"}, "moving_most_across_the_top": "the guest", "at_the_end": {"neighbours": {"N": {"count": 7, "shortest_Å": 2.19, "mean_Å": 2.42}, "Ti": {"count": 11, "shortest_Å": 2.76, "mean_Å": 3.37}}, "charge_e": 1.97, "volume_Å³": 12.7, "moment_μB": 0.0}, "jump_Å": 3.2, "neighbours_left_behind": 10, "other_atoms_that_moved_over_1_Å": ["Ti 2.5", "N 1.1"], "band": [[0.0, 0.0], [0.1, 0.16], [0.2, 1.24], [0.2, 1.03], [0.4, 1.08], [0.5, 0.91], [0.7, 1.02], [1.6, 1.84], [2.5, 2.69], [2.9, 2.35], [3.2, 2.17]], "moved_with_spin": false, "rise_in_the_cell's_pressure_from_start_to_top_GPa": 4.52}}], "run_times": ["a search for paths on the learned potential PET-MAD-S 1.6 (121 atoms): 8,057 s on 16 vCPUs (AMD EPYC).", "r²SCAN relaxations and elastic bands in our DFT code, for a guest in a void, 14 runs (121 atoms): 30 to 115 s each on one H100.", "searches for saddles and their ends with a learned potential, and not DFT, 8 runs (121 atoms): 14 to 88 s each on one shared H100.", "searches for lower electronic states, and single points in r²SCAN, PBEsol and RPBE, in our DFT code, 6 runs (121 atoms): 84 to 105 s each on one H100.", "a search for paths on the learned potential PET-MAD-S 1.6, 3 runs (121 atoms): 1,993 to 3,778 s each on 4 vCPUs (AMD EPYC).", "r²SCAN relaxation of an element's crystal in our DFT code (2 atoms): 22 s on 8 vCPUs (AMD EPYC).", "PBEsol relaxation of an element's crystal in our DFT code (2 atoms): 14 s on 8 vCPUs (AMD EPYC).", "RPBE relaxation of an element's crystal in our DFT code (2 atoms): 13 s on 8 vCPUs (AMD EPYC).", "searches for lower electronic states, and single points in r²SCAN, PBEsol and RPBE, in our DFT code, 3 runs (120 atoms): 31 to 37 s each on one H200."]}